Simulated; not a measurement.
{"formula": "La2Rh5Ge4", "space_group": "Fmmm", "property": "plasma frequency and Fermi velocity", "method": {"name": "r²SCAN", "program": "The DFT code and BoltzTraP2 26.3.1", "known_error": "In our tests on 28 metals, its plasma frequencies missed the measured ones by 13% in the median and were mostly too high, most of all in the magnets Fe and FeSn, at 1.7 and 2.6 times the measured."}, "notes": ["BoltzTraP2 interpolated the bands from 1197 irreducible k-points. The sums over the Fermi surface are at 300 K, without spin–orbit coupling. The plasma frequency is Drude's, unscreened. All electrons are taken to have one mean free path λ, which isn't calculated. Correlations that make electrons heavier are left out."], "structure": {"cell": {"a": 5.722, "b": 9.895, "c": 14.484}, "sites": [["La", "8i", 0, 0, 0.3692], ["Rh", "4a", 0, 0, 0], ["Rh", "8e", 0.25, 0.25, 0], ["Rh", "8f", 0.25, 0.25, 0.25], ["Ge", "16m", 0, 0.1594, 0.129]], "relaxed_in": "r²SCAN", "starting_structure": "a calculated one from the Alexandria database"}, "values": {"plasma_frequency_eV": 3.47, "rms_fermi_velocity_1e5_m_per_s": 4.35, "resistivity_times_mean_free_path_1e-16_ohm_m2": 19.9, "lowest_plasma_frequency_eV": 2.41, "highest_plasma_frequency_eV": 4.88, "resistivity_times_mean_free_path_along_best_axis_1e-16_ohm_m2": 11.4, "resistivity_times_mean_free_path_along_worst_axis_1e-16_ohm_m2": 31.6}, "ground_state": {"method": "r²SCAN", "program": "dft", "energy_above_hull_meV_per_atom": 75, "magnetic_order": "none"}, "notes_on_the_results": {"notes": ["The plasma frequency is 4.88 eV along c, 2.54 along b and 2.41 along a, with a root mean square of 3.47. On their own k-mesh, these sums have 0.45 states per eV and atom at the Fermi level.", "The resistivity times λ is 11.4 × 10⁻¹⁶ Ω m² along c, 31.4 along b and 31.6 along a, with a harmonic mean of 19.9."]}, "run_times": {"this_property": ["r²SCAN single point with band energies, 7 runs (11 atoms, 245 k-points): from 10 s (bands at 79 k-points) to 63 s (bands at 1,197 k-points) on 16 vCPUs, summing to 3.4 min.", "BoltzTraP2, band interpolation and Boltzmann transport, 4 runs (11 atoms, 7 bands): from 3 s (79 irreducible k-points) to 11 s (1,197 irreducible k-points) on 4 vCPUs (AMD EPYC), summing to 23 s.", "Together these used 55 vCPU-minutes."]}}